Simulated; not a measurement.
{"formula": "Sc4Co3", "space_group": "R-3m", "property": "a calculation that gave no result", "of": {"calculation": "the spins' linear response", "settings": {"transition": "Néel", "functional": "r2SCAN"}}, "method": {"name": "the spins' linear response, for the crystal as relaxed in r²SCAN", "program": "dft"}, "notes": ["The remaining notes are on the crystal's structure and ground state.", "r²SCAN puts the magnetic metals Cr, Fe and Co too low in energy beside many of their compounds, so one that has been made can seem unstable, most of all where that element is among its competing phases.", "r²SCAN can give a metal moments that are too large, or that the real one lacks, and can choose the wrong order."], "caution": "The crystal's structure or ground state is in some doubt; see the notes after the results.", "structure": {"cell": {"a": 4.408, "c": 21.427}, "sites": [["Sc", "6c", 0, 0, 0.1259], ["Sc", "6c", 0, 0, 0.377], ["Co", "3a", 0, 0, 0], ["Co", "6c", 0, 0, 0.2536]], "relaxed_in": "r²SCAN", "starting_structure": "a calculated one from the Alexandria database"}, "ground_state": {"method": "r²SCAN", "program": "dft", "energy_above_hull_meV_per_atom": 108, "magnetic_order": "antiferromagnetic"}, "notes_on_the_results": {"notes": ["The calculation in r²SCAN gave no ordering temperature. The response couldn't be completed, as happens where a moment dies on the finer mesh or the state is unstable, so there are no values.", "The remaining notes are on the crystal's structure and ground state.", "In its magnetic order, a distortion strains the crystal by up to 1.0% and shifts atoms by up to 0.02 Å, which is averaged out in the structure that is given."]}, "run_times": {"this_calculation": ["r²SCAN single point (14 atoms, 54 k-points, spin-polarised, light settings): 22 s on 4 vCPUs (Intel Xeon).", "r²SCAN single point with exchange couplings, stopped by an error (14 atoms, 440 k-points, spin-polarised): 2.0 min on 32 vCPUs (Intel Xeon).", "Together these used 65 vCPU-minutes."]}}